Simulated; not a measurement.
{"formula": "Li8CeO6", "space_group": "R-3", "property": "Seebeck coefficient against doping and temperature", "of": {"carriers": "holes"}, "method": {"name": "Boltzmann equation at a constant relaxation time, on HSE06's bands with spin–orbit coupling, as our own script fitted them to its levels and r²SCAN's", "program": "The DFT code and BoltzTraP2 26.3.1", "known_error": "In our only tests with gaps over 1 eV in r²SCAN, on three oxides and TiCoSb, whose gaps reach 2.2 eV, it fell short of all 14 measured coefficients, typically by a third."}, "notes": ["BoltzTraP2 interpolated the bands from 152 k-points that symmetry leaves distinct, and misses further points near the edges by about 2 meV.", "Each mass is that of one parabolic band with as many holes and the same conductivity or Seebeck coefficient.", "The values without an axis are for grains of all orientations side by side.", "While one sign of carrier conducts, the coefficient depends on how the relaxation time changes with energy, and not on its length. The second set of values has scattering in proportion to the density of states, which in doped crystals missed measurements by more, nearly always falling short, and sometimes had the wrong sign.", "Doping only moves the Fermi level in the static crystal's bands, which is crude at 10²¹ per cm³. Phonon drag and polarons are left out, and whether the crystal can be so doped or so heated isn't calculated.", "The remaining notes are on the crystal's structure and ground state.", "The gap in r²SCAN is typically 20 to 30% too narrow, by our tests."], "caution": "Some of these results are doubtful; see the notes after them.", "structure": {"cell": {"a": 5.584, "c": 16.079}, "sites": [["Li", "6c", 0, 0, 0.3573], ["Li", "18f", 0.0195, 0.3109, 0.2093], ["Ce", "3a", 0, 0, 0], ["O", "18f", 0.0059, 0.3562, 0.7526]], "relaxed_in": "r²SCAN", "starting_structure": "a calculated one from the Materials Project"}, "values": {"net_doping_per_cm3": [1e+18, 1e+19, 1e+20, 1e+21], "seebeck_coefficient_microvolt_per_K": {"300 K": [752, 554, 356, 162], "600 K": [812, 613, 415, 217], "900 K": [847, 648, 450, 252]}, "seebeck_coefficient_with_scattering_by_density_of_states_microvolt_per_K": {"300 K": [708, 510, 312, 120], "600 K": [779, 581, 382, 185], "900 K": [820, 622, 424, 226]}, "seebeck_coefficient_by_axis_microvolt_per_K": {"a": {"300 K": [755, 556, 359, 166], "600 K": [816, 617, 419, 221], "900 K": [850, 652, 454, 255]}, "c": {"300 K": [749, 550, 352, 157], "600 K": [805, 606, 408, 209], "900 K": [840, 642, 444, 245]}}, "conductivity_over_relaxation_time_1e18_per_ohm_m_s": {"300 K": [0.0093, 0.093, 0.92, 8.2], "600 K": [0.0055, 0.055, 0.55, 5.0], "900 K": [0.0037, 0.037, 0.37, 3.5]}, "conductivity_over_relaxation_time_by_axis_1e18_per_ohm_m_s": {"a": {"300 K": [0.0085, 0.085, 0.84, 7.5], "600 K": [0.0052, 0.052, 0.51, 4.7], "900 K": [0.0036, 0.036, 0.35, 3.3]}, "c": {"300 K": [0.011, 0.11, 1.1, 9.6], "600 K": [0.0062, 0.062, 0.61, 5.6], "900 K": [0.0041, 0.041, 0.4, 3.8]}}, "fermi_level_below_the_valence_band_top_eV": {"300 K": [-0.17, -0.11, -0.05, 0.02], "600 K": [-0.4, -0.28, -0.16, -0.04], "900 K": [-0.65, -0.47, -0.29, -0.11]}, "conductivity_mass_in_electron_masses": {"300 K": [3.0, 3.0, 3.1, 3.4], "600 K": [5.1, 5.1, 5.2, 5.6], "900 K": [7.5, 7.5, 7.6, 8.1]}, "seebeck_mass_in_electron_masses": {"300 K": [7.4, 7.4, 7.4, 6.9], "600 K": [5.9, 5.9, 5.8, 5.5], "900 K": [5.1, 5.1, 5.1, 5.0]}, "highest_power_factor_over_relaxation_time_1e10_W_per_m_K2_s": {"300 K": 22, "600 K": 24, "900 K": 22}, "doping_at_that_power_factor_per_cm3": {"300 K": 8e+20, "600 K": 1e+21, "900 K": 1e+21}, "seebeck_coefficient_at_that_power_factor_microvolt_per_K": {"300 K": 181, "600 K": 217, "900 K": 252}, "gap_of_these_bands_eV": 4.51}, "ground_state": {"method": "r²SCAN", "program": "dft", "energy_above_hull_meV_per_atom": 16, "magnetic_order": "none"}, "notes_on_the_results": {"notes": ["The bands are r²SCAN's, corrected by a fit to HSE06's own levels at 42 k-points. Near the edges the fit misses a point that is left out of it by about 7 meV, on average.", "The bands have a gap of 4.51 eV, against a gap of 2.77 eV in r²SCAN with spin–orbit coupling. HSE06 places f bands only roughly, so these results would be unreliable if the narrow f bands of Ce lay near a band edge, which this calculation doesn't tell.", "Within 0.3 eV of their top, the valence bands have maxima at the zone-boundary point k = (0.5, 0, 0.5) (3 valleys), at a point near k = (0.6, −0.29, 0.38) (6 valleys, 0.17 eV lower) and at a point near k = (0.26, −0.13, 1.39) (one valley, 0.18 eV lower). Here k is in the reciprocal axes of the conventional cell. Valleys with a barrier of under 15 meV between them count as one.", "The highest power factor is sought among the dopings of 10¹⁷ to 10²¹ per cm³ that give the coefficient the carriers' own sign, and leave the Fermi level within 0.5 eV of the gap. At 600 and 900 K it is still rising at one of those limits."]}, "run_times": {"this_property": ["r²SCAN+SOC single point with band energies, 4 runs (15 atoms, 4×4×4 k-mesh): from 7 s (bands at 10 k-points) to 21 s (bands at 124 k-points) on 16 vCPUs (AMD EPYC), summing to 48 s.", "Gaussian-process model of a hybrid's correction to the bands, 3 runs: 2 s each on 4 vCPUs (Intel Xeon), summing to 6 s.", "HSE06+SOC single point with band energies, 2 runs (15 atoms, 50 k-points, light settings): 6.7 min (bands at 14 k-points) and 6.8 min (bands at 18 k-points) on 16 vCPUs (AMD EPYC).", "BoltzTraP2, band interpolation and Boltzmann transport (15 atoms, 17 bands, 152 irreducible k-points): 8 s on 4 vCPUs (Intel Xeon).", "BoltzTraP2, band interpolation and search for valleys (15 atoms, 17 bands, 152 irreducible k-points): 3 s on 4 vCPUs (Intel Xeon).", "Together these used 3.8 vCPU-hours."]}}